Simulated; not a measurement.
{"material": "amorphous SiO₂/largely crystalline HfO₂ with an oxide layer of 75% B and 25% Ce", "family": "dipole layers between amorphous silica and largely crystalline hafnia", "design": {"dopant": "B", "codopant": "Ce", "share": 25}, "added_cations_1e14_per_cm2": {"B": 5.44, "Ce": 1.81}, "method": "Learned potentials made this structure. NEP89 quenched the two films, and PET-MAD relaxed them, and then, with every mass set to 25 u, melted the middle of the stack at 5000 K, held it at 3200 K for 4.5 ps, cooled it to 1400 K in 9 ps and then to 100 K, and relaxed it. r²SCAN at 500 eV (PAW, Γ point, dipole correction) then relaxed it for up to 12 steps, towards 0.12 eV/Å. Atoms tagged 0 stayed where the potentials put them, and those tagged 2 moved as one body. The undoped stacks' and crystalline oxides' values were calculated beforehand in the DFT code, with the same PAW files. A threshold shift is the vacuum step of a blank, which is the same stack with a layer of HfO₂, less this stack's.", "check_against_measurements": "This method missed its check: for six elements, differences between mean shifts were 0.32 V off, where 0.25 was allowed and predicting no change gives 0.44. That supports a large change's direction, and not its size. The other quantities are unchecked. No measured shift was compared for B. No measured shift was compared for Ce.", "limits": "There is no silicon channel, gate metal or fixed charge, and the layer was put at the interface by hand. The potentials have no explicit long-range electrostatics. PET-MAD's energies favour large dipoles more than r²SCAN's do, so it probably exaggerates differences between layers. The slab's free faces can set its gap. The melt's height is fixed by an assumed volume for each oxide, which the added thickness mostly repeats.", "note": "This is one small glass. Its step scatters from glass to glass by 0.6 to 1.2 V, depending on the layer, so only the mean of many is a prediction. A state's shares are as the DFT code divides it among the atoms, and another division would give other shares.", "zero_of_the_shifts": "The blank only adds HfO₂ to HfO₂, which should shift nothing, yet its vacuum step lies 0.26 ± 0.05 V from that of the stack with no layer, for an unknown cause. So the zero of these shifts is unsure by about that much, and those from the blank were mostly more negative than the measured ones.", "threshold_shift_of_all_cells_V": {"mean": -0.508, "standard_error": 0.073, "cells": 122, "mean_from_the_stack_with_no_layer": -0.241}, "r2SCAN": {"vacuum_step_hafnia_less_silica_eV": 0.076, "slab_gap_eV": 1.519, "highest_filled_state_shares": {"O": 0.94, "Si": 0.0, "Hf": 0.04, "B": 0.01, "Ce": 0.01}, "lowest_empty_state_shares": {"O": 0.05, "Si": 0.0, "Hf": 0.0, "B": 0.0, "Ce": 0.94}, "threshold_shift_V": -1.771, "largest_force_left_eV_per_angstrom": 0.114, "dopants": {"B": {"effective_coordination_number": 2.89, "oxygen_bond_angstrom": 1.372, "share_of_its_oxygens_on_Si": 0.13, "share_of_its_oxygens_on_Hf": 0.53}, "Ce": {"effective_coordination_number": 4.77, "oxygen_bond_angstrom": 2.202, "share_of_its_oxygens_on_Si": 0.0, "share_of_its_oxygens_on_Hf": 0.62}}, "Si_O_Si_bridges": 47, "oxygens_on_one_Si": 2, "O_O_bonds": 0}, "structure_from_the_learned_potentials": {"cell_angstrom": [10.5, 10.5, 29.0], "elements": "O O O O O Si Si O O O O O O O Si O O Si O O O Si Si Si Si O O Si O O O Si O Si O O O O O O O Si O O O Si O Si O O Si Si O O Si O Si O O Si Si O O O Si O Si O O Si O Si O O O O Hf Hf O Hf Hf O O O O O O O O Hf O O Hf Hf O Hf O Hf Hf O O O Hf O Hf Hf O Hf O Hf O O O O Hf O Hf Hf O Hf O Hf O Hf O O O O O O O O O O O O O O O Hf Hf Hf O O O O O O O O O B O O O O O O B B B Ce Ce B B", "tags": "000100001100000111100001011101001111100100100110101111101101001110011110211212212211111222212122211111211222112122121222111211122212112221212112111111111111111111111", "positions_angstrom": [[8.595, 2.858, 5.26], [7.49, 2.323, 7.57], [4.572, 2.184, 7.854], [4.17, 6.813, 12.279], [8.938, 7.068, 8.511], [7.246, 3.088, 6.161], [4.482, 1.883, 6.265], [7.182, 4.684, 6.443], [7.9, 4.701, 14.197], [4.707, 0.19, 9.513], [0.291, 10.341, 7.924], [3.583, 8.041, 5.808], [9.866, 8.601, 6.218], [5.073, 6.066, 6.372], [10.054, 2.414, 5.862], [10.091, 4.43, 11.604], [2.003, 5.382, 12.089], [4.828, 1.784, 9.39], [3.851, 2.388, 10.569], [5.875, 2.416, 5.581], [7.478, 7.368, 6.409], [3.532, 6.531, 6.412], [8.811, 2.454, 8.492], [4.413, 8.355, 11.936], [6.568, 6.095, 6.946], [8.821, 3.788, 9.358], [2.246, 10.151, 10.424], [4.331, 2.777, 12.093], [2.935, 6.519, 7.932], [3.497, 5.21, 9.996], [10.207, 0.818, 5.524], [3.209, 9.513, 6.395], [4.602, 4.36, 12.151], [10.045, 8.538, 11.64], [0.763, 9.175, 12.455], [4.644, 1.267, 15.621], [9.026, 1.155, 9.43], [2.65, 5.409, 5.598], [6.499, 6.269, 8.567], [6.32, 2.143, 9.906], [4.184, 0.282, 6.02], [2.167, 3.931, 6.139], [0.971, 5.581, 9.645], [8.343, 9.506, 8.037], [10.048, 2.59, 7.472], [7.679, 6.779, 9.557], [10.391, 7.029, 15.483], [9.527, 10.202, 8.934], [7.919, 5.687, 10.738], [0.786, 3.398, 5.436], [3.565, 5.471, 11.604], [2.027, 10.075, 12.048], [9.906, 9.311, 10.22], [4.15, 8.379, 10.329], [0.639, 5.601, 11.238], [2.064, 4.099, 7.773], [3.506, 9.623, 9.52], [3.388, 9.402, 12.65], [1.741, 9.798, 5.8], [8.651, 4.234, 10.891], [8.673, 8.107, 7.242], [3.147, 9.31, 7.998], [10.396, 6.992, 11.495], [5.895, 8.85, 12.435], [7.278, 9.107, 11.599], [3.262, 2.797, 5.734], [2.335, 5.307, 8.844], [7.212, 8.177, 10.272], [7.387, 0.236, 11.46], [6.924, 1.789, 11.37], [8.617, 8.676, 12.4], [0.245, 10.005, 6.334], [3.924, 2.736, 23.674], [3.095, 0.224, 17.229], [6.047, 9.541, 16.255], [1.483, 2.736, 23.734], [9.105, 1.071, 19.666], [2.632, 4.485, 23.309], [9.132, 7.985, 21.72], [1.228, 10.176, 18.21], [0.044, 6.234, 22.21], [9.173, 9.74, 23.67], [2.719, 7.12, 17.437], [10.307, 6.375, 20.171], [0.591, 5.112, 18.231], [5.138, 9.751, 19.961], [1.904, 1.229, 19.289], [9.172, 2.74, 23.672], [6.731, 2.737, 23.727], [2.631, 0.985, 23.308], [6.412, 0.988, 21.909], [8.548, 9.952, 15.078], [7.878, 4.487, 23.301], [4.147, 4.415, 19.621], [1.482, 9.734, 23.733], [0.045, 2.737, 22.204], [9.135, 0.993, 21.716], [9.333, 4.705, 19.577], [3.742, 0.794, 19.601], [6.978, 6.135, 16.05], [7.938, 3.006, 11.668], [5.44, 4.488, 18.045], [2.631, 7.984, 23.31], [8.042, 4.391, 18.047], [3.589, 7.599, 19.249], [5.294, 6.238, 22.2], [6.408, 4.488, 21.91], [7.879, 7.986, 23.302], [7.905, 6.368, 19.631], [9.468, 8.54, 16.251], [3.884, 0.988, 21.722], [7.478, 2.143, 19.421], [6.732, 6.238, 23.726], [3.925, 9.74, 23.68], [9.191, 8.077, 19.541], [3.883, 7.991, 21.723], [6.332, 9.579, 18.277], [7.881, 0.988, 23.3], [1.16, 0.986, 21.918], [0.047, 9.735, 22.203], [7.975, 8.083, 17.678], [6.648, 6.205, 18.106], [4.789, 2.596, 20.076], [5.294, 2.737, 22.201], [5.091, 6.192, 20.027], [0.057, 8.242, 18.004], [10.104, 2.878, 20.083], [1.158, 4.488, 21.923], [1.484, 6.235, 23.74], [3.927, 6.238, 23.676], [10.4, 9.804, 20.052], [6.732, 9.738, 23.728], [8.028, 2.168, 14.228], [6.754, 3.692, 15.695], [9.129, 4.493, 21.717], [3.88, 4.491, 21.72], [9.173, 6.236, 23.681], [7.912, 9.828, 19.487], [1.16, 7.981, 21.921], [6.706, 2.822, 17.793], [5.293, 9.738, 22.204], [1.237, 6.169, 16.608], [7.587, 1.358, 16.714], [6.41, 7.988, 21.911], [2.633, 9.286, 19.43], [0.444, 9.977, 16.168], [5.161, 1.051, 17.947], [2.562, 3.852, 18.539], [5.68, 1.915, 12.45], [2.474, 5.84, 19.706], [10.303, 3.426, 15.971], [0.966, 3.595, 15.299], [3.274, 2.566, 13.274], [5.345, 7.813, 18.155], [1.223, 2.449, 14.47], [1.653, 0.988, 12.701], [1.78, 4.663, 15.419], [10.088, 1.0, 17.932], [4.227, 0.823, 16.829], [7.177, 5.047, 15.359], [7.634, 3.382, 14.584], [9.722, 1.313, 15.793], [6.49, 0.366, 14.887], [1.82, 4.922, 18.877], [2.069, 2.013, 13.495]]}, "structure_after_r2SCAN": {"cell_angstrom": [10.5, 10.5, 29.0], "elements": "O O O O O Si Si O O O O O O O Si O O Si O O O Si Si Si Si O O Si O O O Si O Si O O O O O O O Si O O O Si O Si O O Si Si O O Si O Si O O Si Si O O O Si O Si O O Si O Si O O O O Hf Hf O Hf Hf O O O O O O O O Hf O O Hf Hf O Hf O Hf Hf O O O Hf O Hf Hf O Hf O Hf O O O O Hf O Hf Hf O Hf O Hf O Hf O O O O O O O O O O O O O O O Hf Hf Hf O O O O O O O O O B O O O O O O B B B Ce Ce B B", "tags": "000100001100000111100001011101001111100100100110101111101101001110011110211212212211111222212122211111211222112122121222111211122212112221212112111111111111111111111", "positions_angstrom": [[8.595, 2.858, 5.26], [7.49, 2.323, 7.57], [4.572, 2.184, 7.854], [4.189, 6.755, 12.247], [8.938, 7.068, 8.511], [7.246, 3.088, 6.161], [4.482, 1.883, 6.265], [7.182, 4.684, 6.443], [7.447, 4.254, 14.173], [4.716, 0.185, 9.504], [0.291, 10.341, 7.924], [3.583, 8.041, 5.808], [9.866, 8.601, 6.218], [5.073, 6.066, 6.372], [10.054, 2.414, 5.862], [10.057, 4.399, 11.591], [1.967, 5.398, 12.062], [4.788, 1.785, 9.402], [3.744, 2.349, 10.546], [5.875, 2.416, 5.581], [7.478, 7.368, 6.409], [3.532, 6.531, 6.412], [8.811, 2.454, 8.492], [4.456, 8.286, 11.907], [6.568, 6.095, 6.946], [8.79, 3.774, 9.372], [2.271, 10.049, 10.419], [4.189, 2.721, 12.094], [2.935, 6.519, 7.932], [3.489, 5.19, 9.987], [10.207, 0.818, 5.524], [3.209, 9.513, 6.395], [4.527, 4.291, 12.144], [10.057, 8.509, 11.61], [0.822, 9.032, 12.432], [4.133, 0.795, 15.54], [9.028, 1.153, 9.421], [2.65, 5.409, 5.598], [6.499, 6.269, 8.567], [6.259, 2.176, 9.944], [4.184, 0.282, 6.02], [2.167, 3.931, 6.139], [0.957, 5.55, 9.625], [8.343, 9.506, 8.037], [10.048, 2.59, 7.472], [7.682, 6.765, 9.562], [9.84, 6.578, 15.384], [9.527, 10.202, 8.934], [7.881, 5.662, 10.738], [0.786, 3.398, 5.436], [3.534, 5.431, 11.599], [2.065, 9.969, 12.041], [9.935, 9.322, 10.212], [4.228, 8.346, 10.298], [0.597, 5.572, 11.212], [2.064, 4.099, 7.773], [3.544, 9.589, 9.516], [3.443, 9.328, 12.64], [1.741, 9.798, 5.8], [8.6, 4.202, 10.913], [8.673, 8.107, 7.242], [3.147, 9.31, 7.998], [10.318, 6.954, 11.405], [5.929, 8.776, 12.436], [7.294, 9.106, 11.593], [3.262, 2.797, 5.734], [2.335, 5.307, 8.844], [7.234, 8.168, 10.27], [7.317, 0.224, 11.42], [6.835, 1.776, 11.42], [8.647, 8.708, 12.378], [0.245, 10.005, 6.334], [3.468, 2.206, 23.623], [2.512, -0.339, 16.97], [5.57, 9.057, 16.195], [1.027, 2.205, 23.683], [8.668, 0.514, 19.612], [2.176, 3.954, 23.258], [8.676, 7.454, 21.669], [0.811, 9.634, 18.104], [-0.412, 5.704, 22.159], [8.717, 9.209, 23.619], [2.234, 6.825, 17.422], [9.86, 5.847, 20.121], [0.12, 4.593, 18.168], [4.701, 9.231, 19.92], [1.466, 0.699, 19.146], [8.716, 2.208, 23.621], [6.275, 2.206, 23.676], [2.175, 0.454, 23.256], [5.956, 0.457, 21.858], [8.063, 9.493, 15.002], [7.422, 3.956, 23.25], [3.668, 3.876, 19.567], [1.026, 9.202, 23.682], [-0.411, 2.206, 22.153], [8.679, 0.462, 21.665], [8.896, 4.173, 19.525], [3.276, 0.263, 19.602], [6.494, 5.614, 16.051], [7.881, 2.978, 11.689], [4.937, 3.959, 17.98], [2.175, 7.453, 23.259], [7.539, 3.822, 18.056], [3.16, 7.115, 19.229], [4.837, 5.706, 22.149], [5.952, 3.957, 21.859], [7.423, 7.455, 23.251], [7.465, 5.839, 19.576], [8.912, 8.046, 16.179], [3.428, 0.457, 21.671], [6.987, 1.484, 19.316], [6.276, 5.707, 23.674], [3.469, 9.209, 23.628], [8.739, 7.534, 19.49], [3.427, 7.46, 21.672], [5.877, 9.065, 18.23], [7.425, 0.457, 23.248], [0.704, 0.455, 21.867], [-0.409, 9.204, 22.152], [7.478, 7.576, 17.643], [6.154, 5.67, 18.108], [4.361, 2.073, 20.008], [4.838, 2.206, 22.15], [4.648, 5.654, 19.961], [-0.418, 7.585, 17.883], [9.63, 2.334, 20.022], [0.702, 3.957, 21.872], [1.028, 5.704, 23.689], [3.471, 5.706, 23.625], [9.963, 9.243, 19.969], [6.276, 9.207, 23.677], [7.665, 1.737, 14.142], [6.338, 3.173, 15.65], [8.673, 3.962, 21.666], [3.424, 3.96, 21.669], [8.717, 5.705, 23.63], [7.466, 9.277, 19.448], [0.704, 7.45, 21.87], [6.201, 2.284, 17.762], [4.837, 9.207, 22.153], [0.688, 5.914, 16.688], [7.102, 0.859, 16.635], [5.953, 7.457, 21.86], [2.221, 8.826, 19.39], [-0.067, 9.42, 16.092], [4.566, 0.485, 17.862], [2.059, 3.268, 18.545], [5.529, 1.842, 12.428], [2.035, 5.336, 19.568], [9.927, 2.87, 15.918], [0.619, 3.211, 15.348], [3.111, 2.585, 13.274], [4.886, 7.309, 18.116], [1.076, 2.153, 14.497], [1.687, 0.877, 12.654], [1.274, 4.364, 15.535], [9.619, 0.425, 17.855], [3.668, 0.286, 16.715], [6.714, 4.546, 15.342], [7.233, 2.925, 14.54], [9.313, 0.808, 15.727], [6.025, -0.072, 14.862], [1.353, 4.38, 18.793], [1.976, 1.888, 13.53]]}, "run_times": ["melt and quench of 2 cells with the learned potential PET-MAD, 64 runs (165 atoms): 2,127 to 4,550 s each on 4 vCPUs (AMD EPYC, Intel Xeon).", "r²SCAN relaxation, 126 runs (165 atoms): 375 to 9,217 s each on 16 vCPUs (AMD EPYC, Intel Xeon).", "HSE06 single point, 3 runs (165 atoms): 893 to 955 s each on 16 vCPUs (Intel Xeon).", "r²SCAN relaxation, with no result as it passed its time limit: 21,604 s on 16 vCPUs (Intel Xeon)."]}